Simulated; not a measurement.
{"formula": "Co8Zn", "space_group": "I4/mmm", "property": "magnetocrystalline anisotropy and orbital moments", "method": {"name": "r²SCAN with spin–orbit coupling, in the projected form, by second variation, summed by tetrahedra, without the spins' canting", "program": "dft", "known_error": "On 20 ferromagnetic metals in our tests, given their measured structures and orders, it had the measured easy direction for 16 and the anisotropy constant within a factor of two for 10, but another order can reverse its sign. r²SCAN has no unique form for spins that can tilt. On 60 random magnets with small cells, in the DFT code but with smearing, older PAW data and coarser k-meshes, the spin–orbit part in its multicollinear form, which we trust less, differed from the projected form's by a median of 21%, and had the other sign for 6."}, "notes": ["The anisotropy field is 2K/M, the magnetic hardness is √(K/μ₀M²), and the bound on the energy product is for a coercivity as large as that field.", "The anisotropy is for 0 K, and includes the dipolar energy. We haven't tested the orbital moments against measurements.", "An element's sites are numbered as they come in the structure.", "The remaining notes are on the crystal's structure and ground state.", "r²SCAN puts the magnetic metals Cr, Fe and Co too low in energy beside many of their compounds, so one that has been made can seem unstable, most of all where that element is among its competing phases.", "r²SCAN can give a metal moments that are too large, or that the real one lacks, and can choose the wrong order."], "structure": {"cell": {"a": 7.481, "c": 3.556}, "sites": [["Co", "8h", 0.3284, 0.3284, 0], ["Co", "8i", 0.3381, 0, 0], ["Zn", "2a", 0, 0, 0]], "relaxed_in": "r²SCAN", "starting_structure": "a calculated one from the Alexandria database"}, "values": {"anisotropy_constant_MJ_per_m3": 0.06, "anisotropy_energy_meV_per_magnetic_atom": 0.0046, "easy_axis": "c", "direction_is_clear_of_the_k_point_error": true, "anisotropy_field_T": 0.09, "magnetic_hardness_parameter": 0.16, "bound_on_the_energy_product_kJ_per_m3": 113, "spin_magnetisation_T": 1.67, "orbital_moments_μB": {"spins along c": {"Co1": 0.079, "Co2": 0.074}, "spins along a": {"Co1": 0.078, "Co2": 0.074}}}, "ground_state": {"method": "r²SCAN", "program": "dft", "energy_above_hull_meV_per_atom": 32, "magnetic_order": "ferromagnetic"}, "notes_on_the_results": {"notes": ["Spin–orbit coupling is added to the collinear state by second variation. In r²SCAN the spin moments within atomic spheres are Co1 1.91, Co2 1.90, Zn −0.06 μB.", "The easy axis is c. Spins at right angles to it, along a, cost 0.0046 meV per magnetic atom more, so K = 0.060 MJ/m³, to within about 0.028 from the k-points and how they are summed.", "In meV per magnetic atom, the energy along a less that along c is made of +0.0007 from spin–orbit coupling in second variation with smearing, +0.0020 from removing the smearing and +0.0020 from the dipolar fields between the atoms (without a sample's shape). Half the change in each element's spin–orbit energy is Co +0.0003, Zn +0.0001. That splits what two elements cause together equally between them, and would add up to the first part if second order were exact. The shares leave out what removing the smearing adds, so they are at best a rough guide to which element causes the anisotropy.", "Orbital moments are means over a site's atoms, projected on orthogonalised (Löwdin) atomic orbitals, in second variation, and positive where parallel to the atom's spin.", "The dipolar part is summed over the spin density of the run without spin–orbit coupling. It leaves out each atom's field on itself, taking an atom to be all the points that lie nearest to it.", "In its projected form, r²SCAN sees the spin density only along the direction that is being tested, so a tilt of the spins away from that direction has no exchange field. Symmetry lets the spins cant when they lie along some of these directions. The projected form leaves out the energy of that canting, which can exceed the whole anisotropy, and reverse its sign.", "The finest k-mesh has 3,000 points. The directions' energies are summed on it by tetrahedra, which have no smearing but converge more slowly with the k-mesh. The density, the spin and orbital moments and the elements' shares have a Gaussian smearing of 0.1 eV. The PAW data and the cutoff, of 561 eV, are the defaults of the DFT code."]}, "run_times": {"this_property": ["r²SCAN single point (9 atoms, 375 k-points, spin-polarised): 40 s on 4 vCPUs (Intel Xeon).", "NumPy and SciPy, dipolar sum over the spin density: 10 s on 4 vCPUs (Intel Xeon).", "r²SCAN single point with force-theorem magnetic anisotropy, continued from the converged state (9 atoms, 375 k-points, 3,000-point k-mesh for the non-self-consistent bands, spin-polarised): 7.1 min on 4 vCPUs (Intel Xeon).", "Together these used 32 vCPU-minutes."]}}